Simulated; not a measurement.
{"formula": "BiPtTe", "space_group": "P3m1", "property": "orbital make-up of the electronic states", "method": {"name": "r²SCAN+rVV10, with Löwdin's projections of the states", "program": "our DFT code", "known_error": "In our tests on 61 crystals, our DFT code and VASP agreed within 0.05 eV on a centre and 1 point on a share nine times in ten, but another choice of orbitals often changes a share by 10 to 60% of itself, and typically moves a centre by 0.1 eV, or by 0.3 for an early metal's d and 0.7 for a metal's p."}, "notes": ["Our DFT code projects the states on free atoms' orbitals, made orthogonal by Löwdin's method, and our own script averages over energy, so counts and shares are approximate.", "A shell's centre is the mean energy of the middle 80% of its filled states, over all its element's atoms, and its marks are the means around their 10% and 90% points. Its count includes its share of the bonds, so a formally empty shell has one too.", "Energies are from the Fermi level, and states are counted down to −12 eV, or −17 for Bi 6s, Bi 6p, Te 5s and Te 5p. A shell may have gaps between its marks, so its centre is a mean and needn't be a level. Weight in a distant band can pull a mark far out, and the centre too.", "Densities of states are of both spins, and are converged to about 5%, except beside narrow peaks and in dips. Those at the Fermi level are averaged over about 0.1 eV, so beside a steep edge they take in its tail.", "The rest of the states lies in shells that aren't named, such as most elements' outer s, or in no orbital, as between the atoms. Most metals' empty p shells aren't projected on, so their neighbours' counts and shares take in part of that weight.", "These states are calculated without spin–orbit coupling, which would split Bi 6p, Pt 5d and Te 5p."], "values": {"filled_shells": {"Bi 6s": {"electrons_per_atom": 1.9, "centre_eV": -10.79, "lower_mark_eV": -12.2, "upper_mark_eV": -5.6}, "Bi 6p": {"electrons_per_atom": 3.0, "centre_eV": -2.98, "lower_mark_eV": -6.4, "upper_mark_eV": -0.6}, "Pt 5d": {"electrons_per_atom": 9.0, "centre_eV": -3.51, "lower_mark_eV": -5.2, "upper_mark_eV": -1.8}, "Te 5s": {"electrons_per_atom": 1.9, "centre_eV": -11.68, "lower_mark_eV": -12.9, "upper_mark_eV": -6.3}, "Te 5p": {"electrons_per_atom": 4.2, "centre_eV": -3.46, "lower_mark_eV": -5.8, "upper_mark_eV": -0.6}}, "states_at_the_fermi_level_per_eV_per_atom": 0.46, "mean_states_per_eV_per_atom_in_ranges_from_the_fermi_level": {"−1.5 to 0 eV": 0.61, "−0.3 to 0 eV": 0.47, "0 to 0.3 eV": 0.4, "0 to 1.5 eV": 0.31}, "shares_at_the_fermi_level_percent": {"Te 5p": 47, "Bi 6p": 31, "Pt 5d": 14, "Bi 6s": 2, "Te 5s": 1, "the rest": 5}, "states_at_the_fermi_level_per_eV_per_atom_of_its_element": {"Bi 6s": 0.025, "Bi 6p": 0.42, "Pt 5d": 0.19, "Te 5s": 0.015, "Te 5p": 0.65}}, "structure": {"cell": {"a": 4.1, "c": 5.317}, "sites": [["Bi", "1a", 0, 0, 0], ["Pt", "1b", "1/3", "2/3", 0.2711], ["Te", "1c", "2/3", "1/3", 0.5129]], "relaxed_in": "r²SCAN+rVV10", "starting_structure": "a calculated one from the Alexandria database"}, "ground_state": {"method": "r²SCAN+rVV10", "program": "our DFT code", "energy_above_hull_meV_per_atom": 12, "magnetic_order": "none"}, "notes_on_the_results": {"notes": ["Within 1.5 eV of the Fermi level the density of states, per eV and atom and averaged over about 0.1 eV, is highest (0.74) at −0.65 eV. Within 1.5 eV of the Fermi level it is lowest (0.19) at +0.75 eV.", "The remaining notes are on the crystal's structure and ground state.", "The crystal lies 12 meV per atom above another structure of this formula, one from the Materials Project in space group P2_13."]}, "run_times": {"this_property": ["Our DFT code, r²SCAN+rVV10 single point with density of states (3 atoms, 700 k-points, 4,693-point k-mesh for the density of states): 41 s on 4 vCPUs (AMD EPYC)."]}}